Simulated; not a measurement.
{"formula": "TaON", "space_group": "P2_1/c", "property": "point defect", "of": {"defect": "Er on Ta's site"}, "method": {"name": "r²SCAN supercell at one k-point, searched from several starting structures in PBEsol, corrected for its size, and set against HSE06's band edges, with the energies of the states that are stable or nearly so from a larger supercell of 192 atoms, with the 4f electrons of Er held in the core, as many as Er³⁺ has", "program": "VASP 6.6.1, with our DFT code for the band edges and the permittivity, and pydefect 0.10.1 for the correction", "known_error": "This sort of defect wasn't checked systematically, but donors' levels deeper than 0.1 eV were 0.4 eV from measured ones on average, and anion vacancies' 0.6 eV; any level at which the 4f shell of Er gains or loses an electron is missing, and so is any charge that needs one; formation energies were 0.5 eV off for Schottky and Frenkel pairs, nearly all in halides, and a like calculation of neutral oxygen vacancies was 0.8 eV off; those tests had no larger supercell."}, "notes": ["Charges from +4 to −2 were calculated, in a supercell of 96 atoms whose images lie 10.4 Å apart. There, at one mean-value k-point, away from Γ, VASP relaxed 75 defect structures with PBEsol, and then, with r²SCAN, the best at each charge that the defect held. A relaxation stops, often at its first step in the second functional, once it is predicted to gain under 4 meV more in the first or 8 meV in the second, and that gain is counted. One that runs out of steps may have up to 50 meV left. The size correction (after Kumagai and Oba) uses a static permittivity of 19 to 33 by axis.", "The 4f electrons of Er are held in the core, so any band edge, level or trapping that they would bring is left out.", "N₂ and O₂ are taken as no richer than at 1000 K and 1 bar, and all else is at 0 K.", "This Er has no valence electron left to give once the defect's charge is −2, so at +4 the further holes are on the host's atoms. Only the nearest neighbours are listed, so longer bonds may be left out. In such a compound of Ta, HSE06's gap may be too wide as well as too narrow, and the levels' depths err with it. The edges' error also passes into the formation energies of charged states, and of those with a shallow or localised carrier.", "The remaining notes are on the crystal's structure and ground state.", "The gap in r²SCAN is typically 20 to 30% too narrow, by our tests."], "caution": "Some of these results are doubtful; see the notes after them.", "structure": {"cell": {"a": 4.972, "b": 5.035, "c": 5.186, "beta": 99.64}, "sites": [["Ta", "4e", 0.207, 0.0453, 0.2839], ["O", "4e", 0.4378, 0.1742, 0.653], ["N", "4e", 0.0557, 0.744, 0.5211]], "relaxed_in": "r²SCAN", "starting_structure": "a measured one from the Crystallography Open Database"}, "values": {"host_band_gap_eV": 3.12, "stable_charges": null, "transition_levels": [{"charges": "+4/+1", "above_valence_band_eV": 0.71, "below_conduction_band_eV": 2.41}, {"charges": "+1/0", "above_valence_band_eV": null, "below_conduction_band_eV": null}, {"charges": "0/-2", "above_valence_band_eV": null, "below_conduction_band_eV": null}], "formation_energy_with_fermi_level_at_valence_band_top_eV": {"+4": 1.99, "+3": 3.5, "+2": 3.43, "+1": 4.12, "0": null, "-2": 7.09}, "formation_energy_with_fermi_level_in_mid_gap_eV": 3.97, "growth_for_these_energies": {"favours_the_defect": "most", "chemical_potentials_from_elements_at_0_K_eV": {"Er": -4.61, "Ta": -1.69}, "in_equilibrium_with": ["N₂ gas at 1000 K and 1 bar", "solid TaN from the Materials Project", "solid ErTaO₄ from the Materials Project"]}, "unpaired_electrons_outside_4f_shells": {"+4": 0, "+1": 1, "0": 0, "-2": 0}, "capture_of_a_carrier": {"charge_before": 2, "captures": "electron", "zero_phonon_line_eV": 2.44, "relaxation_energy_eV": 0.66, "mean_phonon_energy_meV": 91, "huang_rhys_factor": 7.2, "classical_barrier_to_nonradiative_capture_eV": 1.21, "emission_peak_if_radiative_eV": 1.78, "emission_width_at_300_K_eV": 0.59}}, "ground_state": {"method": "r²SCAN", "program": "our DFT code", "energy_above_hull_meV_per_atom": 0, "magnetic_order": "none"}, "notes_on_the_results": {"notes": ["Aligned by the mean electrostatic potential, HSE06's valence-band top lies 0.54 eV below r²SCAN's, and its conduction-band bottom 0.26 eV above r²SCAN's, whose gap is 2.33 eV with the supercell's settings. These values leave out spin–orbit coupling, which hardly changes the ground state's gap. Unless it is said below, a deep level stays put while those edges move, so its depth changes by that edge's shift.", "With r²SCAN, VASP also relaxed the states that are stable or nearly so in a larger supercell, of 192 atoms whose images lie 13.1 Å apart, and corrected them likewise. That changed their energies by +0.37 eV at +4, +0.11 eV at +3, +0.25 eV at +2, +0.13 eV at +1, −0.08 eV at 0 and −0.03 eV at −2. The results include those changes, while the structures, the relaxation that follows a capture and any other state's energy are the first cell's. Counting from the valence-band top, the first cell alone gave (+4/+2) at 0.78 eV; (+2/+1) at 0.81 eV; (+1/−2) unsettled at 1.04 eV.", "The level (+4/+1) takes more than one electron at once (negative U), and there the charge +3 lies 0.80 eV higher and +2 lies 0.03 eV higher.", "At a charge of −2, it has 3 O at 2.14 to 2.25 Å and 4 N at 2.22 to 2.30 Å, where Ta had 3 O at 2.01 to 2.16 Å and 4 N at 2.05 to 2.17 Å. At a charge of +1, with one unpaired electron and 68% of the atoms' spin on two N, it has 3 O at 2.11 to 2.27 Å and 4 N at 2.21 to 2.60 Å, where Ta had 3 O at 2.01 to 2.16 Å and 4 N at 2.05 to 2.17 Å, and two N have formed a bond of 1.40 Å. At a charge of +4, it has 3 O at 1.99 to 2.11 Å and 4 N at 2.26 to 2.44 Å, where Ta had 3 O at 2.01 to 2.16 Å and 4 N at 2.05 to 2.17 Å, and lies 0.5 Å off the site, and 2 N atoms have moved 1.1 to 1.3 Å off their sites, and two N have formed a bond of 1.28 Å.", "At a charge of 0 it or the atoms near it can rearrange, but the best such structure that was found misses being stable by 0.78 eV where it comes nearest: it has 3 O at 2.07 to 2.15 Å and 4 N at 2.16 to 2.31 Å, where Ta had 3 O at 2.01 to 2.16 Å and 4 N at 2.05 to 2.17 Å, and lies 0.3 Å off the site, and two N have formed a bond of 1.63 Å.", "At a charge of +2 the defect can capture an electron from the conduction-band bottom, which frees 2.44 eV. The atoms then move, by 2.4 amu^½ Å in mass-weighted distance, and give 0.66 eV to phonons, so the emission peaks at 1.78 eV. Of that relaxation, 0.14 eV is the correction for the cell's size, mostly for the ions' polarisation beyond it. The motion and its forces are only those within the cell. By the forces that set off that motion, the phonons' mean energy is 91 meV, and so the Huang–Rhys factor is 7.2. That makes the band 0.58 eV wide at half its height in the cold, and 0.59 eV at 300 K. The two states' parabolas cross 1.2 eV up, which is the classical barrier to capture without light. Any error in HSE06's gap passes into these energies. This capture is at the level (+2/+1), 0.68 eV above the valence-band top and 2.44 eV below the conduction-band bottom. That isn't among the levels above, since the state at a charge of +2 misses being stable by 0.03 eV where it comes nearest. In that state, it has 3 O at 2.10 to 2.26 Å and 4 N at 2.22 to 2.59 Å, where Ta had 3 O at 2.01 to 2.16 Å and 4 N at 2.05 to 2.17 Å, and two N have formed a bond of 1.29 Å. Stiff modes rule the phonons' mean energy, so the Huang–Rhys factor is a lower bound. This isn't the light of a transition within Er's own d or f shells, which wasn't calculated. In our tests in GaN, this method's emission peaks were 0.15 to 0.9 eV too low.", "These further numbers aren't settled. A state at a charge of −1 isn't counted, since a carrier might trap itself more deeply. If it is counted, then by r²SCAN's own states, at +4, +3, +2, +1, 0, −1 and −2, the metastable (−1/−2) lies 0.92 eV above the valence-band top, and (+1/−2) lies 0.99 eV above the valence-band top. At a charge of −1 the search for a trapped hole found one that is bound by 0.70 eV, but only 21% of it lies on its leading atom. The distortion that traps the hole costs 0.30 eV, so that its light would peak at 2.13 eV.", "The closed shell at a charge of 0 came out unstable beside a stable open one, from whose structure it wasn't started. So a lower form or spin of it may have been missed, and its energy and levels aren't settled. A charge of −1 may be stable too, since there is only a bound on its energy.", "These numbers aren't settled, and are only for information. The charges that came out stable are +4, +1 and −2. With the Fermi level at the valence-band top, the formation energy came out at 5.89 eV at a charge of 0. Counted from the valence-band top, the runs put the level (+1/−2) at 0.99 eV.", "The remaining notes are on the crystal's structure and ground state.", "Only estimates put some other structures of this formula higher, so one may still be lower. They rest partly on a stored DFT result in ABINIT's r²SCAN, shifted by a fit to the scale of our DFT code's r²SCAN, and partly on a structure that a learned potential relaxed, and DFT didn't."]}, "run_times": {"this_property": ["Our DFT code, r²SCAN single point (12 atoms, 80 k-points): 8 s on 4 vCPUs (AMD EPYC).", "Our DFT code, HSE06 single point with band energies (12 atoms, 80 k-points, bands at 5 k-points): 49 s on 16 vCPUs (AMD EPYC).", "Our DFT code, r²SCAN single point with band energies (12 atoms, 160 k-points, bands at 4 k-points): 14 s on 4 vCPUs (AMD EPYC).", "Our DFT code, r²SCAN DFPT Γ-point phonons, permittivity and Born charges with their ground state (12 atoms, 120 k-points, further k-points of its own for the field's response): 18 s on 16 vCPUs (AMD EPYC).", "pydefect, finite-size charge corrections, 76 runs: 2 to 5 s each on 4 vCPUs, summing to 3.3 min.", "Its runs, timed or not, include those on the perfect crystal, and any on an element, but not those behind its hull of competing phases."]}}